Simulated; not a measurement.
{"formula": "RbEu2Br5", "space_group": "I4/mcm", "property": "magnetocrystalline anisotropy and orbital moments", "method": {"name": "r²SCAN with spin–orbit coupling, in the projected form, by second variation, and then self-consistently, without the spins' canting", "program": "dft", "known_error": "On insulators of Gd and Eu in our tests, the results that passed our checks missed the measured anisotropy by up to 0.4 meV for each such atom. r²SCAN has no unique form for spins that can tilt. On 60 random magnets with small cells, in the DFT code but with older PAW data and coarser k-meshes, the spin–orbit part in its multicollinear form, which we trust less, differed from the projected form's by a median of 21%, and had the other sign for 6."}, "notes": ["These values belong to the calculated collinear order, which may well not be the real one, and another order would have others.", "The anisotropy field is 2K/M, the magnetic hardness is √(K/μ₀M²), and the bound on the energy product is for a coercivity as large as that field.", "A half-filled f shell has next to no orbital moment, so its own anisotropy is small. In our tests on gadolinium and on compounds of it and of europium, the results that passed our checks missed the measured anisotropy by up to 0.4 meV for each such atom in insulators, in r²SCAN, and by up to 1.8 in metals, in PBEsol. Semilocal functionals put europium's filled f levels too high, so where they come near the Fermi level the miss can be larger. In our tests on its compounds they mostly came so near that no result passed them.", "The anisotropy is for 0 K, and includes the dipolar energy. We haven't tested the orbital moments against measurements.", "The remaining notes are on the crystal's structure and ground state.", "r²SCAN can make the volume of a compound of divalent Eu 5% too small.", "r²SCAN puts europium's filled 4f states too high, so the real gap may be much wider than r²SCAN's.", "r²SCAN+rVV10 can choose the wrong magnetic order, or give one to a crystal that really has none."], "caution": "The crystal's structure or ground state is in some doubt; see the notes after the results.", "structure": {"cell": {"a": 8.39, "c": 14.215}, "sites": [["Rb", "4a", 0, 0, 0.25], ["Eu", "8h", 0.1556, 0.6556, 0], ["Br", "4c", 0, 0, 0], ["Br", "16l", 0.1486, 0.6486, 0.3655]], "relaxed_in": "r²SCAN+rVV10", "starting_structure": "a calculated one from the Open Quantum Materials Database"}, "values": {"anisotropy_constant_MJ_per_m3": 0.93, "anisotropy_energy_meV_per_magnetic_atom": 0.72, "easy_axis": "c", "direction_is_clear_of_the_known_error": true, "anisotropy_field_T": 3.6, "magnetic_hardness_parameter": 1.65, "bound_on_the_energy_product_kJ_per_m3": 85, "spin_magnetisation_T": 0.65, "orbital_moments_μB": {"spins along c": {"Eu": -0.017}, "spins along a": {"Eu": -0.003}}}, "ground_state": {"method": "r²SCAN+rVV10", "program": "dft", "energy_above_hull_meV_per_atom": 18, "magnetic_order": "ferromagnetic", "kind_of_order_is_decided_in_this_method": false}, "notes_on_the_results": {"notes": ["Spin–orbit coupling is added to the collinear state by second variation, and then self-consistently. In r²SCAN the spin moments within atomic spheres are Eu 6.90 μB. Without spin–orbit coupling, and on a rough k-mesh, the gap is about 1.2 eV. With the coupling, the narrowest in the self-consistent runs is 0.89 eV.", "The easy axis is c. Spins at right angles to it, along a, cost 0.72 meV per magnetic atom more, so K = 0.93 MJ/m³.", "In meV per magnetic atom, the energy along a less that along c is made of +0.77 from spin–orbit coupling in second variation, +0.06 from making it self-consistent and −0.12 from the dipolar fields between the atoms (without a sample's shape). Half the change in each element's spin–orbit energy is Rb +0.00, Eu +0.82, Br −0.01. That splits what two elements cause together equally between them, and would add up to the first part if second order were exact.", "Orbital moments are means over a site's atoms, projected on orthogonalised (Löwdin) atomic orbitals, in second variation, and positive where parallel to the atom's spin.", "The dipolar part is summed over the spin density of the run without spin–orbit coupling. It leaves out each atom's field on itself, taking an atom to be all the points that lie nearest to it.", "In its projected form, r²SCAN sees the spin density only along the direction that is being tested, so a tilt of the spins away from that direction has no exchange field. Symmetry lets the spins cant when they lie along some of these directions. The projected form leaves out the energy of that canting, which can exceed the whole anisotropy, and reverse its sign. Second variation in the multicollinear form, which includes canting but can also give an ion a false anisotropy, above all one of spin ½, would make the whole energy along a less that along c +0.72 meV per magnetic atom, in place of +0.72.", "The finest k-mesh has 216 points, with a smearing of 0.05 eV. The directions are compared by their free energies at that smearing. The PAW data and the cutoff, of 363 eV, are the defaults of the DFT code.", "The remaining notes are on the crystal's structure and ground state.", "The crystal lies 18 meV per atom above another structure of this formula, one built by analogy with a form of RbSr₂Br₅, in space group P2_1/c.", "The magnetic order is undecided, since the lowest states are too close to rank with confidence."]}, "run_times": {"this_property": ["r²SCAN single point (16 atoms, 3×3×3 k-mesh, spin-polarised): 7 s on 16 vCPUs (Intel Xeon).", "NumPy and SciPy, dipolar sum over the spin density: 6 s on 16 vCPUs (Intel Xeon).", "r²SCAN single point with force-theorem magnetic anisotropy, continued from the converged state (16 atoms, 3×3×3 k-mesh, 6×6×6 k-mesh for the non-self-consistent bands, spin-polarised): 42 s on 16 vCPUs (Intel Xeon).", "r²SCAN+SOC single point, 2 runs (16 atoms, 6×6×6 k-mesh, non-collinear): 56 to 73 s each on 16 vCPUs (Intel Xeon).", "r²SCAN single point with force-theorem magnetic anisotropy (16 atoms, 3×3×3 k-mesh, 6×6×6 k-mesh for the non-self-consistent bands, spin-polarised): 48 s on 16 vCPUs (Intel Xeon).", "Together these used 62 vCPU-minutes."]}}